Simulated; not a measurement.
{"formula": "LiCaAlF6", "space_group": "P-31c", "property": "relaxed structure and ground state", "method": {"name": "vdW-DF3-opt2", "program": "VASP 6.6.1", "in_general": "The crystal is relaxed with density functional theory in VASP, a plane-wave PAW code, using vdW-DF3-opt2, a nonlocal van der Waals functional, with spin. DFT starts from a learned potential's guess (PET-MAD or PET-OMat) where that lies near the starting structure, and from the starting structure too where the guess goes far. A few collinear magnetic orders are tried wherever a moment survives, and the relaxation keeps the starting symmetry unless such an order lowers it. All this is at 0 K, for perfectly ordered crystals, without zero-point energy, spin–orbit coupling or a Hubbard U. VASP gives the energies, forces and stresses, and our own optimiser moves the atoms and the cell, with the stress corrected for the finite cutoff."}, "structure": {"cell": {"a": 5.014, "c": 9.624}, "sites": [["Li", "2c", "1/3", "2/3", 0.25], ["Ca", "2b", 0, 0, 0], ["Al", "2d", "2/3", "1/3", 0.25], ["F", "12i", 0.0275, 0.3747, 0.6424]], "relaxed_in": "vdW-DF3-opt2", "starting_structure": "a measured one from the Crystallography Open Database", "before_relaxation": {"space_group": "P-31c", "cell": {"a": 5.007, "c": 9.642}, "sites": [["Li", "2c", "1/3", "2/3", 0.25], ["Ca", "2b", 0, 0, 0], ["Al", "2d", "2/3", "1/3", 0.25], ["F", "12i", 0.0311, 0.3769, 0.6434]]}}, "values": {"volume_Å3_per_atom": 11.64, "density_g_per_cm3": 2.98, "formation_energy_eV_per_atom": -3.745, "band_gap_eV": 7.76, "least_direct_gap_eV": 7.8, "magnetic_order": "none"}, "measured": ["Measured at an unlisted temperature: a = 5.007 Å and c = 9.642 Å (Crystallography Reports 38, 446, 1993; COD 9012618). The relaxed volume is 0.1% larger. In the measured cell, the relaxed fractional coordinates put every atom within 0.02 Å of its measured place."], "notes_on_the_results": {"notes": ["Relaxed LiCaAlF₆: space group P-31c, 18 atoms in the primitive cell, 11.64 Å³ per atom, 2.98 g/cm³", "Neighbours: Li has 6 F at 2.00 Å [LiF₆ octahedron, angles 77 to 96°]. Ca has 6 F at 2.27 Å [CaF₆ octahedron]. Al has 6 F at 1.82 Å [AlF₆ octahedron]. F has 1 Al at 1.82 Å, 1 Li at 2.00 Å and 1 Ca at 2.27 Å. The shortest Li–Al distance is 2.89 Å, Li–Ca 3.76 Å and Ca–Al 3.76 Å.", "Formation energy: −3.745 eV per atom, from bcc Li (space group Im-3m), fcc Ca (space group Fm-3m), fcc Al (space group Fm-3m) and F₂ molecules.", "Magnetism: no moments survive from a start with parallel spins.", "Band gap (vdW-DF3-opt2): 7.76 eV, indirect, from a point near k = (0.25, 0.17, 0) to Γ. The least direct gap is 7.80 eV, at Γ. Here k is in the reciprocal axes of the conventional cell."]}, "run_times": {"this_calculation": ["VASP, vdW-DF3-opt2 single point, 2 runs (18 atoms): 28 s (32 k-points, spin-polarised, light settings) and 59 s (108 k-points) on 32 vCPUs.", "The learned potential PET-OMat, finite-difference Hessian to precondition DFT's relaxation (18 atoms): 11 s on 4 vCPUs (AMD EPYC).", "VASP, vdW-DF3-opt2 relaxation (18 atoms, 32 k-points, 3 steps): 82 s on 32 vCPUs (Intel Xeon).", "VASP, vdW-DF3-opt2 single point with band energies (18 atoms, 48 k-points, bands at 76 k-points): 1.7 min on 32 vCPUs (AMD EPYC).", "Together these used 2.4 vCPU-hours."]}}